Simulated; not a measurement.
{"formula": "NiMnSe2", "space_group": "P-3m1", "property": "band gap", "method": {"name": "HSE06, without phonons or spin–orbit coupling", "program": "dft", "known_error": "In our tests on 44 magnetic insulators of 3d metals, HSE06 missed the measured gap, mostly an edge of absorption, by 0.7 eV on average, and was usually too wide."}, "notes": ["The least direct gap is taken within one spin.", "HSE06's band edges were sought on its k-mesh, at points where the ground state's bands lie at or near their edges, and where its own levels pointed to a narrower gap. So a place that symmetry doesn't fix is usually taken from those bands, and is only rough.", "HSE06 can open a false gap in a magnetic chalcogenide, pnictide or intermetallic compound of V, Cr, Fe, Co or Ni that is really a metal, or make a real gap far too wide: in one of our tests three times the measured one.", "Coordinates of k are in the reciprocal axes of the conventional cell.", "The remaining notes are on the crystal's structure and ground state.", "r²SCAN's large moments can open a gap in a chalcogenide or pnictide of Fe, Co or Ni that is really a metal, as FeSe is, though a real gap may also be over twice as wide.", "r²SCAN can choose the wrong magnetic order, or give one to a crystal that really has none."], "structure": {"cell": {"a": 3.727, "c": 5.924}, "sites": [["Ni", "1a", 0, 0, 0], ["Mn", "1b", 0, 0, 0.5], ["Se", "2d", "1/3", "2/3", 0.2335]], "relaxed_in": "r²SCAN", "starting_structure": "a calculated one from the Alexandria database"}, "values": {"band_gap_eV": 1.3, "gap_type": "indirect", "valence_top_at": "A", "conduction_bottom_at": "near k = (0, 0.26, 0.36)", "least_direct_gap_eV": 1.7, "least_direct_gap_at": "near k = (0, 0.26, 0.23)"}, "ground_state": {"method": "r²SCAN", "program": "dft", "energy_above_hull_meV_per_atom": 12, "band_gap_eV": 0.21, "magnetic_order": "ferrimagnetic"}, "notes_on_the_results": {"notes": ["Both edges belong to the majority spin."]}, "run_times": {"this_property": ["HSE06 single point with band energies (4 atoms, 144 k-points, bands at 6 k-points, spin-polarised): 14 s on 16 vCPUs (AMD EPYC)."]}}